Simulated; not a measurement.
{"formula": "Fe4Al11", "space_group": "P-1", "property": "Bader charges", "method": {"name": "r²SCAN, with Bader's analysis of an all-electron density by linearised augmented plane waves (LAPW), on the structure that was relaxed by PAW", "program": "The DFT code, after a first analysis in the DFT code", "known_error": "LAPW is used since a transition metal here has several Al neighbours, and the boundary between them is sensitive to the density near Al. We give no figure for LAPW's own error, and these values are for one functional, one volume and one k-mesh, and for its default basis. The DFT code warns that the density near some atoms is so flat that even a small error or strain could create a maximum there, and change an atom's charge by over 1 e."}, "notes": ["Sites are numbered by element in the order of the structure's list, and are given only where an element's atoms differ by 0.05 e or more.", "A Bader charge is not an oxidation state: in a salt it's usually smaller, and in an alloy it also counts how the atoms share the space.", "Our own script averages the atoms' charges, and gives any maximum of the density on a bond between two like atoms of a non-metal or metalloid to those atoms.", "Electrons between the atoms, as in an electride, count as an atom's unless the density has a maximum there.", "The remaining notes are on the crystal's structure and ground state.", "r²SCAN puts the magnetic metals Cr, Fe and Co too low in energy beside many of their compounds, so one that has been made can seem unstable, most of all where that element is among its competing phases.", "r²SCAN can give a metal moments that are too large, or that the real one lacks, and can choose the wrong order."], "caution": "The crystal's structure or ground state is in some doubt; see the notes after the results.", "structure": {"cell": {"a": 4.967, "b": 4.97, "c": 8.656, "alpha": 75.23, "beta": 89.34, "gamma": 79.89}, "sites": [["Fe", "2i", 0.2934, 0.846, 0.6006], ["Fe", "2i", 0.3301, 0.6174, 0.1313], ["Al", "1a", 0, 0, 0], ["Al", "2i", 0.0458, 0.8253, 0.3228], ["Al", "2i", 0.1569, 0.5322, 0.87], ["Al", "2i", 0.1938, 0.2704, 0.3733], ["Al", "2i", 0.4359, 0.3279, 0.6284], ["Al", "2i", 0.4841, 0.1127, 0.1249]], "relaxed_in": "r²SCAN", "starting_structure": "a guess, made by putting other elements into another crystal's structure, and relaxing or resizing it with learned potentials"}, "values": {"mean_charges_e": {"Fe": -3.89, "Al": 1.42}, "charges_of_unlike_sites_e": {"Fe1": -3.2, "Fe2": -4.59, "Al1": 1.5, "Al2": 1.39, "Al3": 1.5, "Al4": 1.38, "Al5": 1.4, "Al6": 1.36}, "mean_basin_volumes_Å3": {"Fe": 27.8, "Al": 8.4}}, "ground_state": {"method": "r²SCAN", "program": "dft", "energy_above_hull_meV_per_atom": 24, "magnetic_order": "ferromagnetic", "kind_of_order_is_decided_in_this_method": false}, "notes_on_the_results": {"notes": ["No other run in this record confirms LAPW's figures.", "The LAPW run was spin-polarised, and its cell of 15 atoms ended with an absolute magnetisation of 5.52 μB, for the first analysis's 5.49.", "The remaining notes are on the crystal's structure and ground state.", "The magnetic order is undecided, since the lowest states are too close to rank with confidence."]}, "run_times": {"this_property": ["r²SCAN single point with Bader charges (15 atoms, 500 k-points, spin-polarised): 98 s on 16 vCPUs (AMD EPYC).", "r²SCAN all-electron LAPW single point with Bader charges (15 atoms, 500 k-points, spin-polarised): 7.5 min on 16 vCPUs (Intel Xeon).", "Together these used 2.4 vCPU-hours."]}}